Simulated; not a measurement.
{"material": "amorphous Si₆₈B₃₂ oxynitride with 50% N", "nominal_atomic_percent": {"B": 12.94, "N": 29.77, "O": 29.77, "Si": 27.51}, "how_its_cells_were_made": "The learned potential PET-MAD-S 1.6 cooled 6 melts of about 100 atoms (starting temperature 3900 to 4400 K) at 110 to 120 K/ps, with its pressure corrected to DFT's, to 45% of their starting temperature, and then to 300 K in a few ps. VASP, in r²SCAN+rVV10 without spin, then relaxed each glass's atoms and volume at 0 K. Springs kept the hot anions from pairing. So fast a quench leaves more disorder than a real glass has, and the composition may really crystallise or unmix.", "caution": "Some of these results are doubtful; see the notes after them.", "cell": "Number 2 of 6. One cell's values scatter about the glass's.", "atoms_in_the_cell": {"B": 13, "N": 31, "O": 29, "Si": 28}, "structure": {"method": "A learned potential's quench, last relaxed in r²SCAN+rVV10 by our DFT code.", "cubic_cell_side_angstrom": 10.725, "positions_angstrom": {"B": [[8.09, 2.64, 8.01], [3.92, 9.8, 1.78], [0.2, 9.48, 6.43], [4.69, 3.2, 0.52], [3.6, 4.26, 5.9], [2.24, 5.36, 7.53], [4.41, 5.51, 10.0], [6.32, 9.79, 10.59], [3.74, 10.47, 6.17], [6.84, 1.42, 6.6], [6.77, 1.19, 4.0], [0.7, 7.36, 7.49], [1.91, 8.98, 0.4]], "N": [[1.47, 10.35, 0.23], [7.87, 3.85, 8.77], [6.27, 8.32, 10.57], [7.49, 2.07, 0.06], [4.68, 9.01, 2.76], [1.66, 6.58, 8.21], [8.93, 7.73, 0.34], [6.92, 1.74, 7.96], [7.13, 1.35, 5.35], [5.64, 10.71, 9.73], [10.44, 5.8, 1.66], [1.1, 7.8, 0.11], [1.99, 4.51, 2.48], [5.39, 8.58, 8.0], [4.16, 4.51, 0.31], [7.27, 10.15, 0.91], [4.21, 9.3, 5.54], [3.14, 8.8, 1.06], [0.32, 1.13, 9.25], [3.58, 2.87, 6.46], [5.46, 5.74, 9.09], [1.21, 1.98, 1.37], [2.67, 2.17, 3.79], [0.17, 8.81, 5.11], [1.22, 2.21, 6.79], [7.65, 6.7, 8.66], [5.37, 0.7, 3.77], [9.97, 3.36, 0.05], [2.75, 5.3, 6.26], [3.51, 0.42, 1.84], [6.49, 8.72, 4.93]], "O": [[4.46, 0.28, 7.24], [7.45, 7.88, 2.54], [10.11, 5.8, 9.73], [5.09, 2.61, 10.08], [4.71, 2.72, 1.83], [2.81, 1.71, 9.03], [6.6, 6.02, 4.18], [7.94, 5.12, 0.24], [2.98, 9.9, 8.96], [9.57, 0.86, 1.05], [1.64, 5.22, 0.03], [2.32, 4.27, 8.48], [5.17, 6.73, 6.21], [2.66, 0.33, 5.64], [0.06, 3.53, 3.46], [9.29, 2.28, 7.52], [10.5, 6.7, 6.73], [0.31, 6.13, 4.25], [10.49, 8.43, 2.46], [8.73, 7.21, 4.81], [4.66, 4.44, 4.96], [0.63, 8.74, 7.52], [2.16, 8.04, 3.46], [6.71, 4.81, 6.66], [3.53, 6.62, 10.15], [3.72, 6.35, 2.15], [10.47, 0.02, 6.67], [7.61, 1.35, 2.88], [1.16, 10.5, 3.02]], "Si": [[8.27, 3.59, 10.42], [4.58, 10.02, 8.54], [6.25, 1.6, 9.61], [10.65, 1.4, 7.55], [5.38, 8.31, 6.27], [8.6, 6.39, 10.04], [10.27, 7.18, 5.21], [1.82, 0.43, 1.68], [0.84, 9.01, 3.56], [1.93, 6.67, 9.85], [10.43, 7.48, 1.15], [5.78, 5.45, 5.45], [1.93, 0.39, 9.47], [7.33, 7.48, 4.1], [3.43, 7.87, 2.46], [7.55, 8.44, 1.05], [2.46, 1.95, 5.54], [4.16, 1.58, 2.9], [10.63, 1.76, 0.18], [1.47, 2.93, 2.8], [2.51, 2.81, 7.82], [2.98, 5.17, 1.33], [5.23, 9.71, 4.19], [6.89, 5.15, 8.24], [7.96, 0.94, 1.32], [10.71, 4.88, 0.22], [6.1, 7.42, 9.1], [0.45, 5.1, 3.05]]}}, "density": {"method": "The volume that VASP's r²SCAN+rVV10 gave after the learned potential's quench.", "known_error": "It was 4% from the measured density (root mean square) in 45 oxide glasses and dense films.", "g_per_cm3": 2.46}, "thermal_conductivity": {"method": "Calculated by the harmonic theory of Allen and Feldman, in r²SCAN+rVV10 without spin, by our plane-wave PAW DFT code. That relaxed the cell's atoms again at its volume, to 0.003 eV/Å, and found its force constants by perturbation theory, at 500 eV and Γ. They were interpolated to 4×4×4 wavevectors, with the long-ranged forces of the Born charges. A mode's diffusivity sums its couplings to the others by the heat flux, and we gave that sum's delta function a Gaussian's standard deviation of 1.9 meV, which is four spacings of the lower half of the modes. The modes have Bose–Einstein statistics, and the structure is frozen at every temperature. Anharmonicity, the long free paths of sound waves, any electrons' heat and a film's interfaces are left out.", "known_error": "It usually reads low, and it failed its check on films. For about 55 bulk oxide glasses at room temperature, it gave a median 0.8 of the measured value, and 0.65 to 1.1 for eight in ten. About a quarter of those were measured as diffusivities, which we multiplied by our own heat capacities. For 19 oxide and nitride films the median was 0.8 too, but that range was 0.5 to 1.6, and it predicted the changes between one laboratory's films no better than assuming none. In–Zn and In–Ga–Zn oxides read 0.45 to 0.75, and no oxide of Hf or Zr could be checked. Other temperatures are nearly unchecked, and the cold values can be much lower still, as Si₃N₄'s was at 100 K.", "at_300_k_w_per_m_k": 0.995, "along_x_y_and_z_at_300_k_w_per_m_k": [0.848, 1.1, 1.04], "by_temperature_w_per_m_k": {"100 K": 0.406, "150 K": 0.619, "200 K": 0.78, "250 K": 0.902, "300 K": 0.995, "400 K": 1.13, "500 K": 1.21, "600 K": 1.26}}, "dielectric_response": {"method": "Perturbation theory in r²SCAN+rVV10 by our DFT code, on a shifted 2×2×2 mesh, with the ions' part from the harmonic modes at Γ. One soft mode can dominate that part in a cell.", "known_error": "These weren't themselves checked against measurements. In 356 oxide cells both constants were a median 2% above those of a method in VASP, whose static constant erred by about 25% against measured oxides. That one was 1.6 to 1.8 times too high for five of nine films with much La or Zr, and only 0.4 to 0.6 of the four highest measured constants, those of Nb₂O₅, SrTa₂O₆, LaLuO₃ and a bismuth borate.", "electronic_dielectric_constant": 2.95, "static_dielectric_constant": 5.32, "mean_born_charges_e": {"B": 2.1, "N": -2.09, "O": -1.79, "Si": 3.2}}, "notes_on_the_results": {"caution": ["In this cell, as last relaxed in r²SCAN+rVV10 by our DFT code, boron has only two neighbours within 2 Å at 1 of 13 sites. The learned potential's fast quench often leaves such atoms, which a real glass needn't have. In r²SCAN+rVV10, cells with them typically have a harmonic mode at 1,800 to 2,100 cm⁻¹, which cells without them lack."]}, "run_times": ["r²SCAN+rVV10 relaxation, perturbation theory with a field and Allen–Feldman sums in our DFT code (101 atoms): 336 s on 16 vCPUs (AMD EPYC)."]}